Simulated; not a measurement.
{"formula": "LiSr3BiO6", "space_group": "C2/c", "property": "electric field gradients and quadrupole couplings", "method": {"name": "r²SCAN", "program": "dft", "known_error": "In our tests on 74 crystals, 83 quadrupole couplings of various elements lay typically 10% from the measured ones, and within 25% four times in five, though small ones can be far off."}, "notes": ["The gradients are for atoms at rest. Vzz is the tensor's principal value of largest size. A coupling is the size of eQVzz/h, for the isotope's tabulated quadrupole moment Q (Stone, IAEA, INDC(NDS)-0833, 2021, and for Bi arXiv:2503.19488). A site's number counts its element's sites in the structure's order. The gradients are calculated with harder PAW data than usual, which can change the gradients at elements other than Bi by about a tenth.", "Spin–orbit coupling is left out, which can move the gradients at and beside Bi. In our tests it moved some heavy elements' by next to nothing, and Bi's in Bi₂Se₃ by over half.", "The remaining notes are on the crystal's structure and ground state.", "The gap in r²SCAN is typically 20 to 30% too narrow, by our tests."], "values": {"sites": {"Li": {"Vzz_1e21_V_per_m2": 0.099, "asymmetry": 0.54, "isotope": "7Li", "quadrupole_coupling_size_MHz": 0.096, "highest_NQR_line_MHz": 0.05}, "Sr1": {"Vzz_1e21_V_per_m2": -3.13, "asymmetry": 0.1, "isotope": "87Sr", "quadrupole_coupling_size_MHz": 23.1, "highest_NQR_line_MHz": 3.84}, "Sr2": {"Vzz_1e21_V_per_m2": -3.55, "asymmetry": 0.43, "isotope": "87Sr", "quadrupole_coupling_size_MHz": 26.2, "highest_NQR_line_MHz": 4.3}, "Bi": {"Vzz_1e21_V_per_m2": 1.75, "asymmetry": 0.53, "Vzz_axis": "at 65° to its shortest bond (to O)", "isotope": "209Bi", "quadrupole_coupling_size_MHz": 17.8, "highest_NQR_line_MHz": 2.9}, "O1": {"Vzz_1e21_V_per_m2": 7.66, "asymmetry": 0.07, "isotope": "17O", "quadrupole_coupling_size_MHz": 4.74, "highest_NQR_line_MHz": 1.42}, "O2": {"Vzz_1e21_V_per_m2": 8.08, "asymmetry": 0.08, "isotope": "17O", "quadrupole_coupling_size_MHz": 5.0, "highest_NQR_line_MHz": 1.5}, "O3": {"Vzz_1e21_V_per_m2": 7.88, "asymmetry": 0.14, "isotope": "17O", "quadrupole_coupling_size_MHz": 4.88, "highest_NQR_line_MHz": 1.46}}}, "structure": {"cell": {"a": 9.537, "b": 9.968, "c": 6.882, "beta": 93.45}, "sites": [["Li", "4e", 0, 0.7316, 0.25], ["Sr", "4e", 0, 0.0995, 0.25], ["Sr", "8f", 0.1768, 0.4247, 0.3971], ["Bi", "4c", 0.25, 0.25, 0], ["O", "8f", 0.0624, 0.3538, 0.0427], ["O", "8f", 0.1333, 0.0772, 0.9247], ["O", "8f", 0.2327, 0.312, 0.7084]], "relaxed_in": "r²SCAN", "starting_structure": "a calculated one from the Alexandria database"}, "ground_state": {"method": "r²SCAN", "program": "dft", "energy_above_hull_meV_per_atom": 0, "magnetic_order": "none"}, "notes_on_the_results": {"notes": ["By Löwdin's projections, Bi's p orbital along the axis of Vzz holds 0.59 electrons, and the two across it 0.60 each on average. These counts move charge from anions to cations, so they compare only between sites with like neighbours, and to about 0.03 electron. In our tests an imbalance of under 0.2 electron followed the gradient poorly."]}, "run_times": {"this_property": ["r²SCAN single point with electric field gradients (22 atoms, 128 k-points, 800 eV cutoff): 24 s on 16 vCPUs (Intel Xeon).", "r²SCAN single point (22 atoms, 128 k-points): 15 s on 16 vCPUs (Intel Xeon).", "Together these used 10 vCPU-minutes."]}}